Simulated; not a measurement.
{"formula": "Li2GaH5", "space_group": "I4_1/amd", "property": "band gap", "method": {"name": "HSE06, without phonons or spin–orbit coupling, but for the values that name the coupling", "program": "dft", "known_error": "In our tests on crystals other than halides to which it gave 4 to 6 eV, HSE06 missed 14 measured band gaps by 0.4 eV on average, nearly always too narrow, and 28 edges of absorption by as much, either way."}, "notes": ["Coordinates of k are in the reciprocal axes of the conventional cell."], "values": {"band_gap_eV": 4.62, "gap_type": "indirect", "valence_top_at": "zone-boundary point k = (0.5, 0, 0.5)", "conduction_bottom_at": "Γ", "least_direct_gap_eV": 4.79, "least_direct_gap_at": "zone-boundary point k = (0.5, 0, 0.5)", "band_gap_with_spin_orbit_eV": 4.62}, "structure": {"origin_choice": 2, "cell": {"a": 5.344, "c": 11.648}, "sites": [["Li", "8c", 0, 0, 0], ["Ga", "4b", 0, 0.25, 0.375], ["H", "4a", 0, 0.75, 0.125], ["H", "16h", 0, 0.0075, 0.2974]], "relaxed_in": "r²SCAN", "starting_structure": "a calculated one from the Alexandria database"}, "ground_state": {"method": "r²SCAN", "program": "dft", "energy_above_hull_meV_per_atom": 31, "band_gap_eV": 4.0, "magnetic_order": "none"}, "notes_on_the_results": {"notes": ["Spin–orbit coupling doesn't change the gap in r²SCAN on this structure, and so is taken not to change HSE06's."]}, "run_times": {"this_property": ["HSE06 single point with band energies (16 atoms, 32 k-points, bands at 3 k-points): 11 s on 16 vCPUs (Intel Xeon).", "r²SCAN+SOC single point with band energies (16 atoms, 75 k-points, with a search for the band edges over many further k-points): 6 s on 16 vCPUs (Intel Xeon).", "Together these used 4.5 vCPU-minutes.", "Of these, the runs added for a study of the band edges with spin–orbit coupling (methods run: r²SCAN+SOC) used 96 vCPU-seconds.", "A calculation may also rest on runs that weren't added for it."]}}